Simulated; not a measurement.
{"formula": "Ti7NbN8", "space_group": "Fm-3m", "property": "orbital make-up of the electronic states", "method": {"name": "r²SCAN, with Löwdin's projections of the states", "program": "our DFT code", "known_error": "In our tests on 61 crystals, our DFT code and VASP agreed within 0.05 eV on a centre and 1 point on a share nine times in ten, but another choice of orbitals often changes a share by 10 to 60% of itself, and typically moves a centre by 0.1 eV, or by 0.3 for an early metal's d and 0.7 for a metal's p."}, "notes": ["Our DFT code projects the states on free atoms' orbitals, made orthogonal by Löwdin's method, and our own script averages over energy, so counts and shares are approximate.", "A shell's centre is the mean energy of the middle 80% of its filled states, over all its element's atoms, and its marks are the means around their 10% and 90% points. Its count includes its share of the bonds, so a formally empty shell has one too.", "What a shell has below the lowest energy that is counted, as in the 2s bands of N, O and F, is left out, so its count can be short.", "Energies are from the Fermi level, and states are counted down to −12 eV. A shell may have gaps between its marks, so its centre is a mean and needn't be a level. Weight in a distant band can pull a mark far out, and the centre too.", "Densities of states are of both spins, and are converged to about 5%, except beside narrow peaks and in dips. Those at the Fermi level are averaged over about 0.1 eV, so beside a steep edge they take in its tail.", "The rest of the states lies in shells that aren't named, such as most elements' outer s, or in no orbital, as between the atoms. Most metals' empty p shells aren't projected on, so their neighbours' counts and shares take in part of that weight."], "values": {"filled_shells": {"Ti 3d": {"electrons_per_atom": 2.5, "centre_eV": -4.07, "lower_mark_eV": -6.9, "upper_mark_eV": -0.4}, "Nb 4d": {"electrons_per_atom": 3.4, "centre_eV": -4.59, "lower_mark_eV": -7.5, "upper_mark_eV": -0.5}, "N 2p": {"electrons_per_atom": 4.2, "centre_eV": -5.67, "lower_mark_eV": -7.3, "upper_mark_eV": -3.7}}, "states_at_the_fermi_level_per_eV_per_atom": 0.4, "mean_states_per_eV_per_atom_in_ranges_from_the_fermi_level": {"−1.5 to 0 eV": 0.29, "−0.3 to 0 eV": 0.39, "0 to 0.3 eV": 0.45, "0 to 1.5 eV": 0.68}, "shares_at_the_fermi_level_percent": {"Ti 3d": 74, "N 2p": 13, "Nb 4d": 10, "the rest": 2}, "states_at_the_fermi_level_per_eV_per_atom_of_its_element": {"Ti 3d": 0.67, "Nb 4d": 0.62, "N 2p": 0.11}}, "structure": {"cell": {"a": 8.515}, "sites": [["Ti", "4a", 0, 0, 0], ["Ti", "24d", 0, 0.25, 0.25], ["Nb", "4b", 0.5, 0.5, 0.5], ["N", "8c", 0.25, 0.25, 0.25], ["N", "24e", 0.2461, 0, 0]], "relaxed_in": "r²SCAN", "starting_structure": "an ordered model of a disordered alloy, made by putting other elements into a structure from the Materials Project or the Crystallography Open Database and relaxing it with the learned potential PET-OMat"}, "ground_state": {"method": "r²SCAN", "program": "our DFT code", "energy_above_hull_meV_per_atom": 27, "magnetic_order": "none"}, "notes_on_the_results": {"notes": ["Within 1.5 eV of the Fermi level the density of states, per eV and atom and averaged over about 0.1 eV, is highest (1.23) at the upper end of that range. Within 1.5 eV of the Fermi level it is lowest (0.16) at the lower end of that range."]}, "run_times": {"this_property": ["Our DFT code, r²SCAN single point with density of states (16 atoms, 7×7×7 k-mesh, 14×14×14 k-mesh for the density of states): 8 s on 16 vCPUs (AMD EPYC)."]}}